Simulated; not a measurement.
{"formula": "Cs6InP3", "space_group": "P2_1/m", "property": "electric field gradients and quadrupole couplings", "method": {"name": "r²SCAN+rVV10", "program": "dft", "known_error": "In our tests on 74 crystals, 83 quadrupole couplings of various elements lay typically 10% from the measured ones, and within 25% four times in five, though small ones can be far off."}, "notes": ["The gradients are for atoms at rest. Vzz is the tensor's principal value of largest size. A coupling is the size of eQVzz/h, for the isotope's tabulated quadrupole moment Q (Stone, IAEA, INDC(NDS)-0833, 2021). A site's number counts its element's sites in the structure's order.", "Spin–orbit coupling is left out, which can move the gradients at and beside In. In our tests it moved some heavy elements' by next to nothing, and Bi's in Bi₂Se₃ by over half.", "The remaining notes are on the crystal's structure and ground state.", "The gap in r²SCAN+rVV10 is typically 20 to 30% too narrow, by our tests."], "caution": "Some of these results are doubtful; see the notes after them.", "values": {"sites": {"Cs1": {"Vzz_1e21_V_per_m2": 2.99, "asymmetry": 0.52, "isotope": "133Cs", "quadrupole_coupling_size_MHz": 0.248, "highest_NQR_line_MHz": 0.052}, "Cs2": {"Vzz_1e21_V_per_m2": -2.36, "asymmetry": 0.66, "isotope": "133Cs", "quadrupole_coupling_size_MHz": 0.195, "highest_NQR_line_MHz": 0.04}, "Cs3": {"Vzz_1e21_V_per_m2": 5.55, "asymmetry": 0.2, "isotope": "133Cs", "quadrupole_coupling_size_MHz": 0.46, "highest_NQR_line_MHz": 0.098}, "Cs4": {"Vzz_1e21_V_per_m2": 12.2, "asymmetry": 0.64, "isotope": "133Cs", "quadrupole_coupling_size_MHz": 1.01, "highest_NQR_line_MHz": 0.207}, "Cs5": {"Vzz_1e21_V_per_m2": -8.0, "asymmetry": 0.22, "isotope": "133Cs", "quadrupole_coupling_size_MHz": 0.664, "highest_NQR_line_MHz": 0.142}, "Cs6": {"Vzz_1e21_V_per_m2": 13.0, "asymmetry": 0.44, "isotope": "133Cs", "quadrupole_coupling_size_MHz": 1.08, "highest_NQR_line_MHz": 0.226}, "In": {"Vzz_1e21_V_per_m2": 25.9, "asymmetry": 0.1, "Vzz_axis": "along b", "isotope": "115In", "quadrupole_coupling_size_MHz": 483, "highest_NQR_line_MHz": 80.4}, "P1": {"Vzz_1e21_V_per_m2": -5.08, "asymmetry": 0.88}, "P2": {"Vzz_1e21_V_per_m2": 4.88, "asymmetry": 0.78}, "P3": {"Vzz_1e21_V_per_m2": 5.22, "asymmetry": 0.95}}}, "structure": {"cell": {"a": 10.2, "b": 6.23, "c": 11.86, "beta": 101.48}, "sites": [["Cs", "2e", 0.0388, 0.25, 0.0744], ["Cs", "2e", 0.0565, 0.25, 0.4545], ["Cs", "2e", 0.3717, 0.25, 0.9849], ["Cs", "2e", 0.3866, 0.25, 0.3254], ["Cs", "2e", 0.4062, 0.25, 0.6389], ["Cs", "2e", 0.7461, 0.25, 0.217], ["In", "2e", 0.8291, 0.25, 0.7228], ["P", "2e", 0.0801, 0.25, 0.7709], ["P", "2e", 0.6902, 0.25, 0.88], ["P", "2e", 0.7106, 0.25, 0.5142]], "relaxed_in": "r²SCAN+rVV10", "starting_structure": "a guess, made by putting other elements into another crystal's structure, and relaxing or resizing it with learned potentials"}, "ground_state": {"method": "r²SCAN+rVV10", "program": "dft", "energy_above_hull_meV_per_atom": 0, "magnetic_order": "none"}, "notes_on_the_results": {"notes": ["By Löwdin's projections, In's p orbital along the axis of Vzz holds 0.53 electrons, and the two across it 0.65 each on average. These counts move charge from anions to cations, so they compare only between sites with like neighbours, and to about 0.03 electron. In our tests an imbalance of under 0.2 electron followed the gradient poorly.", "Where the asymmetry is near 1, Vzz's sign and axis say little."]}, "run_times": {"this_property": ["r²SCAN+rVV10 single point with electric field gradients (20 atoms, 60 k-points): 10 s on 16 vCPUs (AMD EPYC).", "r²SCAN+rVV10 single point (20 atoms, 60 k-points): 32 s on 16 vCPUs (Intel Xeon).", "Together these used 11 vCPU-minutes."]}}